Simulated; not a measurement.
{"formula": "NbPd12Cu6", "space_group": "R-3", "property": "relaxed structure and formation energy", "method": {"name": "r²SCAN", "program": "dft", "known_error": "On alloys and other crystals with few anions or none in our tests, it missed measured formation enthalpies by 0.05 eV per atom and volumes by 1.5% on average. Its competing phases and elements may have used any of our builds. Put on one zero, their energies agreed within 0.13 meV per atom in nine of ten, but about one magnetic run in fifty ended in another state."}, "notes": ["A learned potential took the relaxation's first steps, and DFT finished it. No distortion of lower symmetry was looked for, except any that an order of spins or orbitals brings, so the crystal may be unstable against one.", "The hull is built from a list of measured and predicted phases of these elements, in the same method. Most of those were relaxed by a learned potential and then loosely by DFT, which in a few left the potential's cell as it was.", "In our tests the cohesive energies of 22 transition metals missed by 0.4 eV per atom on average, and a compound carries its elements' errors in proportion.", "The states at the Fermi level are averaged over about 0.1 eV.", "A label such as Pd1 counts that element's sites, in the structure's order.", "The formation energy is relative to bcc Nb, fcc Pd (ferromagnetic in r²SCAN, unlike the real metal; the moments lower that metal by about 10 meV per Pd atom) and fcc Cu.", "Our list of phases has no other structure of this formula, so none was compared."], "structure": {"cell": {"a": 11.758, "c": 6.688}, "sites": [["Nb", "3a", 0, 0, 0], ["Pd", "18f", 0.0133, 0.1403, 0.6666], ["Pd", "18f", 0.0669, 0.5614, 0.6708], ["Cu", "18f", 0.0349, 0.2809, 0.3272]], "relaxed_in": "r²SCAN", "before_relaxation": {"source": "a calculated one from the Alexandria database", "space_group": "R-3", "cell": {"a": 11.9, "c": 6.77}, "sites": [["Nb", "3a", 0, 0, 0], ["Pd", "18f", 0.0136, 0.1403, 0.6667], ["Pd", "18f", 0.0671, 0.5615, 0.6706], ["Cu", "18f", 0.0349, 0.2808, 0.3275]]}}, "values": {"formation_energy_eV_per_atom": -0.17, "energy_above_hull_meV_per_atom": 34, "cohesive_energy_eV_per_atom": 4.33, "band_gap_eV": 0.0, "states_at_fermi_level_per_eV_per_atom": 0.37, "unenhanced_sommerfeld_coefficient_mJ_per_K2_per_mol_of_atoms": 0.87, "density_g_per_cm3": 10.89, "volume_Å3_per_atom": 14.05, "magnetic_order": "none", "dimensions_of_bonding": 3, "is_polar": false, "nearest_neighbours_Å": {"Pd–Cu": 2.66, "Nb–Pd": 2.73}, "neighbours": {"Nb": "12 Pd at 2.73 Å [cuboctahedron]", "Pd1": "4 Cu (2 at 2.66, 1 at 2.74 and 1 at 2.75 Å), 7 Pd at 2.67 to 2.78 Å and 1 Nb at 2.73 Å [cuboctahedron]", "Pd2": "5 Cu at 2.66 to 2.71 Å, 6 Pd at 2.67 to 2.78 Å and 1 Nb at 2.73 Å [cuboctahedron]", "Cu": "9 Pd at 2.66 to 2.75 Å and 3 Cu (1 at 2.70 and 2 at 2.72 Å) [cuboctahedron]"}, "shortest_distances_of_other_pairs_Å": {"Nb–Cu": 3.81}, "lowest_mixture_of_other_formulas": [{"formula": "Pd3Cu4", "space_group": "R-3", "share_of_atoms": 0.536, "formation_energy_eV_per_atom": -0.121, "structure_is_from": "Alexandria"}, {"formula": "NbPd8", "space_group": "I4/mmm", "share_of_atoms": 0.388, "formation_energy_eV_per_atom": -0.299, "structure_is_from": "OQMD"}, {"formula": "NbPd6Cu", "space_group": "P4/mmm", "share_of_atoms": 0.077, "formation_energy_eV_per_atom": -0.305, "structure_is_by_analogy": true}], "energy_above_that_mixture_meV_per_atom": 34}, "notes_on_the_results": {"notes": ["No lower state came from starting with parallel spins."]}, "run_times": {"relaxation_and_ground_state": ["The learned potential PET-MAD, first guess at the structure, which DFT may not use (19 atoms): 14 s on 4 vCPUs (AMD EPYC).", "r²SCAN single point, 2 runs (19 atoms): 36 s (135 k-points, light settings) and 37 s (32 k-points, spin-polarised) on 4 vCPUs (Intel Xeon).", "r²SCAN single point, 3 runs (19 atoms): from 12 s (392 k-points) to 17 s (135 k-points, spin-polarised, light settings) on 16 vCPUs, summing to 46 s.", "r²SCAN relaxation (19 atoms, 175 k-points, 5 steps): 16 s on 16 vCPUs (Intel Xeon).", "r²SCAN single point with band energies (19 atoms, 200 k-points, bands at 154 k-points): 46 s on 16 vCPUs (Intel Xeon).", "Together these used 35 vCPU-minutes."]}}